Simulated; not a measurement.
{"material": "amorphous SiO₂/largely crystalline HfO₂ with an oxide layer of 75% Ra and 25% Ta", "family": "dipole layers between amorphous silica and largely crystalline hafnia", "design": {"dopant": "Ra", "codopant": "Ta", "share": 25}, "added_cations_1e14_per_cm2": {"Ra": 5.44, "Ta": 1.81}, "method": "Learned potentials made this structure. NEP89 quenched the two films, and PET-MAD relaxed them, and then, with every mass set to 25 u, melted the middle of the stack at 5000 K, held it at 3200 K for 4.5 ps, cooled it to 1400 K in 9 ps and then to 100 K, and relaxed it. r²SCAN at 500 eV (PAW, Γ point, dipole correction) then relaxed it for up to 12 steps, towards 0.12 eV/Å. Atoms tagged 0 stayed where the potentials put them, and those tagged 2 moved as one body. The undoped stacks' and crystalline oxides' values were calculated beforehand in the DFT code, with the same PAW files. A threshold shift is the vacuum step of a blank, which is the same stack with a layer of HfO₂, less this stack's.", "check_against_measurements": "This method missed its check: for six elements, differences between mean shifts were 0.32 V off, where 0.25 was allowed and predicting no change gives 0.44. That supports a large change's direction, and not its size. The other quantities are unchecked. No measured shift was compared for Ra.", "limits": "There is no silicon channel, gate metal or fixed charge, and the layer was put at the interface by hand. The potentials have no explicit long-range electrostatics. PET-MAD's energies favour large dipoles more than r²SCAN's do, so it probably exaggerates differences between layers. The slab's free faces can set its gap. The melt's height is fixed by an assumed volume for each oxide, which the added thickness mostly repeats.", "note": "This is one small glass. Its step scatters from glass to glass by 0.6 to 1.2 V, depending on the layer, so only the mean of many is a prediction. A state's shares are as the DFT code divides it among the atoms, and another division would give other shares.", "zero_of_the_shifts": "The blank only adds HfO₂ to HfO₂, which should shift nothing, yet its vacuum step lies 0.26 ± 0.05 V from that of the stack with no layer, for an unknown cause. So the zero of these shifts is unsure by about that much, and those from the blank were mostly more negative than the measured ones.", "threshold_shift_of_all_cells_V": {"mean": -0.951, "standard_error": 0.089, "cells": 128, "mean_from_the_stack_with_no_layer": -0.686}, "r2SCAN": {"vacuum_step_hafnia_less_silica_eV": 0.043, "slab_gap_eV": 3.789, "highest_filled_state_shares": {"Si": 0.0, "O": 0.95, "Hf": 0.05, "Ra": 0.0, "Ta": 0.0}, "lowest_empty_state_shares": {"Si": 0.08, "O": 0.57, "Hf": 0.02, "Ra": 0.3, "Ta": 0.02}, "threshold_shift_V": -2.064, "largest_force_left_eV_per_angstrom": 0.961, "dopants": {"Ra": {"effective_coordination_number": 6.35, "oxygen_bond_angstrom": 2.817, "share_of_its_oxygens_on_Si": 0.25, "share_of_its_oxygens_on_Hf": 0.72}, "Ta": {"effective_coordination_number": 4.01, "oxygen_bond_angstrom": 1.874, "share_of_its_oxygens_on_Si": 0.0, "share_of_its_oxygens_on_Hf": 0.75}}, "Si_O_Si_bridges": 45, "oxygens_on_one_Si": 5, "O_O_bonds": 0}, "structure_from_the_learned_potentials": {"cell_angstrom": [10.5, 10.5, 30.0], "elements": "Si O O Si O O Si O O O O O O O O O O O Si Si O Si O O O O Si Si O O Si O O Si Si O Si O Si Si O O O O Si Si O O O O O O O Si Si O O O Si Si Si O O Si O O O Si O O O Si O Hf Hf O Hf O O O Hf O O Hf O O O O O O Hf Hf Hf O O O O Hf O Hf Hf O O Hf Hf O O Hf O Hf Hf O Hf O Hf O Hf O O O O O Hf O O Hf O O O Hf O O O O O O O O O O O Hf O Hf Ra O Ta O O O Ta O Ra Ra Ra O O Ra O O O O Ra", "tags": "1101100101110010011011110110010001000101000001111001001000110110100010101112221221122122211212112222111212211222211211112211221211212112212211121111111111111111111", "positions_angstrom": [[4.124, 9.964, 11.529], [3.46, 6.787, 9.761], [6.627, 9.704, 5.436], [9.357, 1.943, 11.759], [7.56, 6.494, 11.964], [6.718, 4.893, 7.63], [4.509, 2.993, 8.343], [5.878, 2.93, 9.232], [7.6, 8.615, 7.728], [0.273, 1.262, 12.384], [5.244, 5.333, 11.502], [7.074, 9.73, 9.997], [5.556, 5.339, 5.293], [1.045, 4.351, 5.954], [4.192, 9.893, 9.925], [8.348, 3.036, 8.293], [1.243, 9.675, 5.567], [7.496, 4.787, 10.151], [0.674, 5.635, 12.001], [0.204, 8.68, 6.343], [3.522, 8.504, 11.883], [7.214, 10.125, 11.547], [3.049, 0.58, 12.028], [0.606, 4.801, 13.352], [4.457, 6.346, 7.412], [8.004, 1.007, 11.798], [2.647, 7.481, 10.949], [7.862, 9.688, 6.513], [9.864, 2.401, 6.256], [0.532, 4.83, 10.568], [4.021, 10.445, 8.453], [7.293, 3.114, 5.845], [2.915, 6.08, 5.32], [0.672, 3.304, 9.914], [3.371, 5.82, 8.475], [4.822, 3.277, 6.764], [7.117, 3.914, 8.874], [10.114, 10.22, 10.327], [1.555, 5.878, 6.209], [6.509, 5.927, 10.827], [3.652, 4.265, 8.893], [3.831, 10.454, 5.332], [1.917, 5.953, 7.79], [3.85, 1.557, 8.542], [6.113, 4.17, 6.291], [1.883, 1.725, 12.166], [6.418, 7.177, 9.735], [10.112, 6.947, 12.141], [2.067, 2.392, 13.631], [1.891, 1.73, 6.185], [5.171, 9.845, 7.471], [1.877, 2.61, 10.807], [8.015, 0.734, 7.002], [0.844, 2.901, 6.69], [8.719, 7.522, 11.605], [9.223, 9.119, 5.835], [2.683, 10.059, 7.617], [0.941, 3.118, 8.303], [0.15, 9.012, 9.549], [7.429, 8.335, 9.265], [2.395, 0.167, 6.13], [2.1, 6.404, 12.019], [8.158, 8.939, 12.257], [8.362, 2.306, 6.822], [1.351, 8.205, 10.265], [4.749, 7.971, 5.414], [0.517, 7.113, 5.952], [4.431, 6.442, 5.798], [8.94, 7.845, 9.951], [0.293, 8.938, 7.95], [9.796, 2.55, 10.341], [5.069, 9.499, 5.872], [3.049, 7.565, 17.483], [10.253, 1.672, 16.982], [10.464, 3.079, 14.327], [3.836, 9.093, 22.888], [4.953, 7.345, 23.177], [6.318, 0.342, 24.649], [6.671, 3.614, 15.933], [3.834, 5.599, 22.888], [4.951, 0.344, 23.174], [2.992, 2.391, 19.947], [5.056, 5.781, 15.211], [7.616, 9.088, 24.277], [3.836, 2.096, 22.886], [2.705, 5.214, 19.455], [9.086, 5.591, 22.888], [6.362, 2.088, 22.69], [8.761, 0.338, 24.699], [0.799, 7.779, 15.799], [1.725, 9.021, 16.945], [2.368, 9.092, 24.281], [0.911, 5.673, 20.426], [3.512, 3.846, 24.7], [5.218, 0.292, 21.036], [2.29, 7.443, 20.575], [8.76, 3.836, 24.698], [4.95, 3.847, 23.174], [8.765, 7.34, 24.705], [7.613, 2.087, 24.275], [4.008, 0.552, 19.436], [4.225, 4.057, 17.218], [2.294, 10.094, 15.022], [2.365, 2.094, 24.276], [3.77, 7.134, 19.307], [1.069, 3.844, 24.65], [9.087, 9.088, 22.888], [0.984, 9.034, 20.62], [7.513, 7.416, 20.268], [10.205, 7.34, 23.18], [10.201, 3.839, 23.175], [1.116, 9.083, 22.697], [7.616, 5.589, 24.277], [10.318, 0.321, 21.039], [6.239, 9.003, 20.5], [3.517, 7.346, 24.707], [1.134, 1.911, 20.562], [7.824, 4.464, 19.573], [7.342, 9.999, 19.2], [0.798, 8.764, 18.688], [6.364, 9.086, 22.693], [6.324, 7.34, 24.651], [4.208, 3.788, 19.253], [5.244, 4.058, 20.955], [6.319, 3.843, 24.649], [2.365, 5.595, 24.28], [2.314, 0.058, 20.397], [1.112, 2.088, 22.692], [10.347, 5.543, 18.68], [8.892, 4.482, 17.8], [6.363, 5.59, 22.692], [3.187, 0.43, 17.351], [1.113, 5.588, 22.695], [0.242, 3.806, 21.015], [9.981, 4.021, 16.039], [3.511, 0.346, 24.699], [9.085, 2.087, 22.885], [5.071, 7.242, 21.007], [1.074, 7.339, 24.656], [1.07, 0.344, 24.65], [4.547, 1.695, 14.98], [6.576, 5.675, 20.544], [10.304, 7.326, 21.03], [10.201, 0.338, 23.175], [8.862, 8.084, 18.143], [5.656, 10.242, 12.102], [2.907, 1.229, 15.629], [7.591, 5.852, 17.129], [5.344, 5.742, 18.788], [4.657, 9.061, 19.142], [5.802, 5.054, 16.675], [0.454, 2.082, 18.772], [10.429, 9.481, 13.979], [5.877, 3.606, 13.302], [7.687, 1.869, 20.382], [1.474, 2.434, 16.037], [9.028, 3.094, 12.846], [6.575, 1.096, 16.657], [5.278, 2.01, 18.768], [10.476, 10.242, 16.777], [9.516, 1.478, 15.016], [8.527, 2.428, 17.742], [2.152, 5.539, 15.885]]}, "structure_after_r2SCAN": {"cell_angstrom": [10.5, 10.5, 30.0], "elements": "Si O O Si O O Si O O O O O O O O O O O Si Si O Si O O O O Si Si O O Si O O Si Si O Si O Si Si O O O O Si Si O O O O O O O Si Si O O O Si Si Si O O Si O O O Si O O O Si O Hf Hf O Hf O O O Hf O O Hf O O O O O O Hf Hf Hf O O O O Hf O Hf Hf O O Hf Hf O O Hf O Hf Hf O Hf O Hf O Hf O O O O O Hf O O Hf O O O Hf O O O O O O O O O O O Hf O Hf Ra O Ta O O O Ta O Ra Ra Ra O O Ra O O O O Ra", "tags": "1101100101110010011011110110010001000101000001111001001000110110100010101112221221122122211212112222111212211222211211112211221211212112212211121111111111111111111", "positions_angstrom": [[4.298, 9.926, 11.525], [3.444, 6.821, 9.732], [6.627, 9.704, 5.436], [9.77, 1.386, 11.665], [7.726, 6.416, 11.958], [6.718, 4.893, 7.63], [4.509, 2.993, 8.343], [5.885, 2.924, 9.194], [7.6, 8.615, 7.728], [0.74, 0.666, 12.092], [5.419, 5.206, 11.608], [7.149, 9.664, 10.009], [5.556, 5.339, 5.293], [1.045, 4.351, 5.954], [4.29, 9.902, 9.916], [8.348, 3.036, 8.293], [1.243, 9.675, 5.567], [7.583, 4.746, 10.137], [0.73, 5.572, 12.039], [0.204, 8.68, 6.343], [3.488, 8.536, 11.844], [7.349, 10.03, 11.567], [3.398, 0.639, 12.101], [0.468, 4.823, 13.389], [4.457, 6.346, 7.412], [8.151, 0.896, 11.755], [2.609, 7.504, 10.916], [7.862, 9.688, 6.513], [9.864, 2.401, 6.256], [0.656, 4.721, 10.616], [4.021, 10.445, 8.453], [7.293, 3.114, 5.845], [2.915, 6.08, 5.32], [0.773, 3.211, 9.934], [3.371, 5.82, 8.475], [4.822, 3.277, 6.764], [7.117, 3.914, 8.874], [9.954, 10.3, 10.148], [1.555, 5.878, 6.209], [6.611, 5.86, 10.883], [3.652, 4.265, 8.893], [3.831, 10.454, 5.332], [1.917, 5.953, 7.79], [3.85, 1.557, 8.542], [6.113, 4.17, 6.291], [2.096, 1.623, 12.012], [6.538, 7.105, 9.76], [10.245, 6.935, 12.114], [2.131, 2.593, 13.273], [1.891, 1.73, 6.185], [5.171, 9.845, 7.471], [2.058, 2.442, 10.608], [8.015, 0.734, 7.002], [0.844, 2.901, 6.69], [8.848, 7.492, 11.645], [9.223, 9.119, 5.835], [2.683, 10.059, 7.617], [0.941, 3.118, 8.303], [0.05, 9.014, 9.552], [7.497, 8.292, 9.273], [2.395, 0.167, 6.13], [2.136, 6.398, 11.98], [8.298, 8.883, 12.274], [8.362, 2.306, 6.822], [1.327, 8.3, 10.267], [4.749, 7.971, 5.414], [0.517, 7.113, 5.952], [4.431, 6.442, 5.798], [9.061, 7.845, 9.936], [0.293, 8.938, 7.95], [9.968, 2.388, 10.386], [5.069, 9.499, 5.872], [5.054, 6.971, 17.552], [12.254, 1.257, 16.888], [10.994, 2.998, 14.409], [6.02, 8.46, 22.92], [7.138, 6.711, 23.209], [8.503, -0.292, 24.681], [8.876, 3.246, 15.476], [6.019, 4.965, 22.92], [7.135, -0.29, 23.206], [5.09, 1.78, 19.94], [7.23, 5.49, 15.407], [9.801, 8.454, 24.31], [6.02, 1.462, 22.918], [4.838, 4.575, 19.391], [11.271, 4.957, 22.921], [8.547, 1.454, 22.723], [10.945, -0.296, 24.731], [2.656, 7.172, 15.91], [3.717, 8.35, 16.946], [4.552, 8.458, 24.313], [3.102, 5.078, 20.475], [5.696, 3.212, 24.733], [7.369, -0.366, 21.089], [4.407, 6.848, 20.502], [10.945, 3.203, 24.73], [7.135, 3.213, 23.206], [10.95, 6.706, 24.737], [9.798, 1.453, 24.307], [6.162, -0.082, 19.503], [6.504, 3.332, 17.162], [4.276, 9.5, 15.07], [4.55, 1.46, 24.308], [5.922, 6.502, 19.297], [3.254, 3.211, 24.682], [11.272, 8.454, 22.92], [3.074, 8.441, 20.625], [9.63, 6.761, 20.249], [12.389, 6.706, 23.212], [12.385, 3.205, 23.207], [3.301, 8.449, 22.729], [9.8, 4.955, 24.31], [12.453, -0.276, 21.063], [8.378, 8.35, 20.515], [5.702, 6.713, 24.739], [3.214, 1.324, 20.527], [10.043, 3.823, 19.897], [9.422, 9.323, 19.188], [2.774, 8.27, 18.692], [8.548, 8.452, 22.725], [8.508, 6.706, 24.683], [6.388, 3.125, 19.281], [7.341, 3.438, 20.995], [8.504, 3.209, 24.681], [4.55, 4.961, 24.312], [4.413, -0.556, 20.364], [3.297, 1.454, 22.725], [12.566, 4.963, 18.728], [11.005, 3.822, 18.162], [8.548, 4.956, 22.724], [5.467, -0.299, 17.47], [3.298, 4.954, 22.727], [2.422, 3.202, 21.052], [11.877, 3.438, 16.218], [5.696, -0.288, 24.731], [11.27, 1.453, 22.917], [7.188, 6.591, 21.057], [3.258, 6.705, 24.688], [3.254, -0.29, 24.682], [6.367, 1.202, 14.826], [8.682, 5.066, 20.616], [12.474, 6.695, 21.076], [12.386, -0.295, 23.207], [10.896, 7.492, 18.042], [5.808, 10.052, 12.126], [4.997, 0.532, 15.837], [9.72, 5.093, 17.333], [7.475, 5.07, 18.816], [6.777, 8.397, 19.212], [7.988, 4.44, 16.644], [2.438, 1.66, 18.754], [12.227, 9.08, 14.176], [7.147, 3.469, 13.304], [9.837, 1.164, 20.418], [3.661, 1.788, 16.117], [9.613, 2.418, 12.94], [8.593, 0.699, 16.507], [7.419, 1.399, 18.844], [12.64, 9.853, 16.705], [10.995, 1.044, 15.184], [10.498, 1.871, 17.858], [3.944, 4.704, 16.501]]}, "run_times": ["melt and quench of 2 cells with the learned potential PET-MAD, 64 runs (163 atoms): 2,093 to 5,482 s each on 4 vCPUs (AMD EPYC, Intel Xeon).", "r²SCAN relaxation, 128 runs (163 atoms): 359 to 2,235 s each on 16 vCPUs (AMD EPYC, Intel Xeon).", "HSE06 single point, 4 runs (163 atoms): 521 to 1,198 s each on 16 vCPUs (AMD EPYC, Intel Xeon)."]}